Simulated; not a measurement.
{"formula": "Na10CaSn12", "space_group": "I-43m", "property": "effective masses", "method": {"name": "r²SCAN without spin–orbit coupling or phonons, as the bare bands' conductivity masses, averaged over each edge's carriers at 300 K", "program": "The DFT code and BoltzTraP2 26.3.1", "known_error": "In our tests against HSE06 with spin–orbit coupling, r²SCAN's mean masses were 8% off for the electrons of 12 semiconductors and 13% off for the holes of nine, which were mostly too light."}, "notes": ["The distance to the next band is the least at one k-point, among the states within 0.1 eV of the edge.", "Coordinates of k are in the reciprocal axes of the conventional cell."], "values": {"electron_mass_mₑ": 0.5, "electron_density_of_states_mass_mₑ": 2.4, "effective_density_of_conduction_states_at_300_K_per_cm3": 9.5e+19, "conduction_bottom_at": "near k = (0.5, 0.5, 0.17)", "distance_to_the_next_conduction_band_eV": 0.26, "hole_mass_mₑ": 1.0, "hole_density_of_states_mass_mₑ": 4.7, "effective_density_of_valence_states_at_300_K_per_cm3": 2.6e+20, "valence_top_at": "N", "distance_to_the_next_valence_band_eV": 0.0}, "structure": {"cell": {"a": 11.211}, "sites": [["Na", "8c", 0.1937, 0.1937, 0.1937], ["Na", "12d", 0.25, 0.5, 0], ["Ca", "2a", 0, 0, 0], ["Sn", "24g", 0.091, 0.091, 0.7212]], "relaxed_in": "r²SCAN", "starting_structure": "a measured one from the Crystallography Open Database"}, "ground_state": {"method": "r²SCAN", "program": "dft", "energy_above_hull_meV_per_atom": 0, "magnetic_order": "none"}, "notes_on_the_results": {"notes": ["The valence band comes within 0.02 eV of its top at a point near k = (0.5, 0.5, 0.17) too.", "The remaining notes are on the crystal's structure and ground state.", "At its size, the gap in r²SCAN is typically 20 to 40% too narrow, by our tests, and can be under half the real one."]}, "run_times": {"this_property": ["r²SCAN single point with band energies (23 atoms, 32 k-points, bands at 10 k-points): 32 s on 4 vCPUs (AMD EPYC).", "r²SCAN single point with band energies, 5 runs (23 atoms, 32 k-points): from 38 s (bands at 61 k-points) to 3.5 min (bands at 320 k-points) on 16 vCPUs (AMD EPYC), summing to 12 min.", "BoltzTraP2, band interpolation and Boltzmann transport (23 atoms, 9 bands, 494 irreducible k-points): 7 s on 4 vCPUs (AMD EPYC).", "Together these used 3.2 vCPU-hours."]}}